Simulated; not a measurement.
{"formula": "CaGaAl2", "space_group": "Pnma", "property": "Bader charges", "method": {"name": "r²SCAN, with Bader's analysis of the density", "program": "our DFT code", "known_error": "In our tests on over 100 crystals, our DFT code's and VASP's mean charges of an element differed by 0.01 e in the median, and by about 0.3 e at most, in perchlorates, where our DFT code's match a calculation with all the electrons."}, "notes": ["Sites are numbered by element in the order of the structure's list, and are given only where an element's atoms differ by 0.05 e or more.", "A Bader charge is not an oxidation state: in a salt it's usually smaller, and in an alloy it also counts how the atoms share the space.", "Our own script averages the atoms' charges, and gives any maximum of the density on a bond between two like atoms of a non-metal or metalloid to those atoms.", "Electrons between the atoms, as in an electride, count as an atom's unless the density has a maximum there."], "values": {"mean_charges_e": {"Ca": 1.38, "Ga": -2.18, "Al": 0.4}, "charges_of_unlike_sites_e": {"Al1": 0.3, "Al2": 0.49}, "mean_basin_volumes_Å3": {"Ca": 15.1, "Ga": 34.7, "Al": 18.7}}, "structure": {"cell": {"a": 7.442, "b": 4.147, "c": 11.286}, "sites": [["Ca", "4c", 0.1327, 0.25, 0.1364], ["Ga", "4c", 0.1833, 0.25, 0.8545], ["Al", "4c", 0.0283, 0.25, 0.6577], ["Al", "4c", 0.1597, 0.25, 0.4401]], "relaxed_in": "r²SCAN", "starting_structure": "a calculated one from the Alexandria database"}, "ground_state": {"method": "r²SCAN", "program": "our DFT code", "energy_above_hull_meV_per_atom": 21, "magnetic_order": "none"}, "run_times": {"this_property": ["Our DFT code, r²SCAN single point with Bader charges (16 atoms, 270 k-points): 28 s on 16 vCPUs (Intel Xeon)."]}}